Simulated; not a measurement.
{"formula": "Zr3SnO8", "space_group": "I-42m", "property": "Seebeck coefficient against doping and temperature", "of": {"carriers": "electrons"}, "method": {"name": "Boltzmann equation at a constant relaxation time, on HSE06's bands with spin–orbit coupling, as our own script fitted them to its levels and r²SCAN's", "program": "The DFT code and BoltzTraP2 26.3.1", "known_error": "In our only tests with gaps over 1 eV in r²SCAN, on three oxides and TiCoSb, whose gaps reach 2.2 eV, it fell short of all 14 measured coefficients, typically by a third."}, "notes": ["BoltzTraP2 interpolated the bands from 146 k-points that symmetry leaves distinct, and misses further points near the edges by about 2 meV.", "Each mass is that of one parabolic band with as many electrons and the same conductivity or Seebeck coefficient.", "The values without an axis are for grains of all orientations side by side.", "While one sign of carrier conducts, the coefficient depends on how the relaxation time changes with energy, and not on its length. The second set of values has scattering in proportion to the density of states, which in doped crystals missed measurements by more, nearly always falling short, and sometimes had the wrong sign.", "Doping only moves the Fermi level in the static crystal's bands, which is crude at 10²¹ per cm³. Phonon drag and polarons are left out, and whether the crystal can be so doped or so heated isn't calculated.", "The remaining notes are on the crystal's structure and ground state.", "The gap in r²SCAN is typically 20 to 30% too narrow, by our tests."], "values": {"net_doping_per_cm3": [1e+18, 1e+19, 1e+20, 1e+21], "seebeck_coefficient_microvolt_per_K": {"300 K": [-500, -306, -145, -96], "600 K": [-661, -465, -283, -152], "900 K": [-750, -552, -358, -185]}, "seebeck_coefficient_with_scattering_by_density_of_states_microvolt_per_K": {"300 K": [-427, -233, -67, 2], "600 K": [-537, -340, -154, -31], "900 K": [-621, -423, -231, -78]}, "seebeck_coefficient_by_axis_microvolt_per_K": {"a": {"300 K": [-500, -306, -146, -107], "600 K": [-674, -478, -297, -166], "900 K": [-766, -568, -374, -199]}, "c": {"300 K": [-501, -306, -142, -74], "600 K": [-638, -442, -256, -118], "900 K": [-715, -517, -323, -149]}}, "conductivity_over_relaxation_time_1e18_per_ohm_m_s": {"300 K": [0.025, 0.25, 2.2, 16], "600 K": [0.019, 0.19, 1.8, 14], "900 K": [0.014, 0.14, 1.4, 12]}, "conductivity_over_relaxation_time_by_axis_1e18_per_ohm_m_s": {"a": {"300 K": [0.023, 0.23, 2.0, 17], "600 K": [0.018, 0.18, 1.7, 15], "900 K": [0.015, 0.15, 1.4, 13]}, "c": {"300 K": [0.029, 0.29, 2.6, 16], "600 K": [0.02, 0.2, 1.9, 13], "900 K": [0.014, 0.13, 1.3, 9.9]}}, "fermi_level_above_the_conduction_band_bottom_eV": {"300 K": [-0.08, -0.02, 0.06, 0.2], "600 K": [-0.25, -0.12, 0.0, 0.16], "900 K": [-0.45, -0.27, -0.09, 0.11]}, "conductivity_mass_in_electron_masses": {"300 K": [1.1, 1.1, 1.3, 1.7], "600 K": [1.5, 1.5, 1.6, 2.0], "900 K": [2.0, 2.0, 2.0, 2.3]}, "seebeck_mass_in_electron_masses": {"300 K": [1.1, 1.1, 1.2, 3.4], "600 K": [1.8, 1.9, 2.1, 3.1], "900 K": [2.4, 2.4, 2.5, 2.8]}, "highest_power_factor_over_relaxation_time_1e10_W_per_m_K2_s": {"300 K": 15, "600 K": 33, "900 K": 41}, "doping_at_that_power_factor_per_cm3": {"300 K": 1e+21, "600 K": 1e+21, "900 K": 1e+21}, "seebeck_coefficient_at_that_power_factor_microvolt_per_K": {"300 K": -96, "600 K": -152, "900 K": -185}, "with_a_coefficient_of_at_least_100_microvolt_per_K": {"highest_power_factor_over_relaxation_time_1e10_W_per_m_K2_s": {"300 K": 13}, "doping_at_that_power_factor_per_cm3": {"300 K": 8e+20}, "seebeck_coefficient_at_that_power_factor_microvolt_per_K": {"300 K": -100}}, "gap_of_these_bands_eV": 5.5}, "structure": {"cell": {"a": 5.094, "c": 10.541}, "sites": [["Zr", "2a", 0, 0, 0], ["Zr", "4d", 0, 0.5, 0.25], ["Sn", "2b", 0, 0, 0.5], ["O", "8i", 0.2197, 0.2197, 0.1557], ["O", "8i", 0.2358, 0.2358, 0.4041]], "relaxed_in": "r²SCAN", "starting_structure": "a calculated one from the Alexandria database"}, "ground_state": {"method": "r²SCAN", "program": "dft", "energy_above_hull_meV_per_atom": 54, "magnetic_order": "none"}, "notes_on_the_results": {"notes": ["The bands are r²SCAN's, corrected by a fit to HSE06's own levels at 42 k-points. Near the edges the fit misses a point that is left out of it by about 3 meV, on average.", "The bands have a gap of 5.50 eV, against a gap of 4.46 eV in r²SCAN with spin–orbit coupling.", "Within 0.3 eV of their bottom, the conduction bands have minima at Γ (one valley) and at a point near k = (0.24, 0.24, 1) (4 valleys, 0.19 eV higher). Here k is in the reciprocal axes of the conventional cell. Valleys with a barrier of under 15 meV between them count as one.", "The highest power factor is sought among the dopings of 10¹⁷ to 10²¹ per cm³ that give the coefficient the carriers' own sign, and leave the Fermi level within 0.5 eV of the gap. At 300, 600 and 900 K it is still rising at one of those limits. At 300 K its coefficient is under 100 μV/K in size, so the carriers' own conduction of heat would leave a poor thermoelectric."]}, "run_times": {"this_property": ["r²SCAN+SOC single point with band energies, 4 runs (12 atoms, 75 k-points): from 9 s (bands at 12 k-points) to 20 s (bands at 72 k-points) on 16 vCPUs (AMD EPYC), summing to 56 s.", "r²SCAN+SOC single point with band energies (12 atoms, 75 k-points, bands at 8 k-points): 16 s on 4 vCPUs (AMD EPYC).", "Gaussian-process model of a hybrid's correction to the bands, 3 runs: 2 s each on 4 vCPUs (AMD EPYC), summing to 6 s.", "HSE06+SOC single point with band energies, 2 runs (12 atoms, 32 k-points, light settings): 78 s (bands at 15 k-points) and 89 s (bands at 19 k-points) on 16 vCPUs (AMD EPYC).", "BoltzTraP2, band interpolation and Boltzmann transport (12 atoms, 28 bands, 146 irreducible k-points): 10 s on 4 vCPUs (AMD EPYC).", "BoltzTraP2, band interpolation and search for valleys (12 atoms, 28 bands, 146 irreducible k-points): 5 s on 4 vCPUs (AMD EPYC).", "Together these used 62 vCPU-minutes."]}}